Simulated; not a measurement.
{"formula": "BaAg2Sn2", "space_group": "I4/mmm", "property": "electron–phonon coupling and superconductivity", "method": {"name": "An attempt at harmonic phonons and their coupling to the electrons by linear response in PBEsol, with spin–orbit coupling", "program": "dft", "known_error": "In our tests on 11 heavy superconductors it gave 0.4 to 3.4 times the measured transition temperatures, and typically 0.8 times."}, "notes": ["The second relaxation has no spin–orbit coupling.", "It's in PBEsol since the DFT code's linear response in r²SCAN doesn't take spin–orbit coupling."], "caution": "The crystal's structure or ground state is in some doubt; see the notes after the results.", "structure": {"cell": {"a": 4.85, "c": 11.504}, "sites": [["Ba", "2a", 0, 0, 0], ["Ag", "4d", 0, 0.5, 0.25], ["Sn", "4e", 0, 0, 0.3746]], "relaxed_in": "r²SCAN", "starting_structure": "a measured one from the Crystallography Open Database"}, "values": {"electron_phonon_coupling_lambda": null, "superconducting_temperature_K": null}, "ground_state": {"method": "r²SCAN", "program": "dft", "energy_above_hull_meV_per_atom": 0, "magnetic_order": "none"}, "notes_on_the_results": {"notes": ["No value is given. In PBEsol it has an imaginary harmonic phonon, of 1.0i meV at Γ, which is small enough to be an error of the meshes or the functional. Over the two modes of that frequency, Ag has 60% of the atoms' mean square displacement and Sn 40%. That displacement is 100% in the plane of a and b. Of the mean square motion between Ag and its nearest neighbours (Sn), 1% is along the bonds and the rest across them. The interpolated phonons have a larger imaginary one, of 1.8i meV at q = (0, 0, 0.25) in the reciprocal axes of the cell that is given, which may be a real instability or the interpolation's fault. There were 3 runs, in which the phonons' mesh, the k-points and the Fermi surface's mesh stood for supercells of the following widths. At 11, 34 and 91 Å, a calculated phonon was imaginary, at 0.6i meV. At 14, 27 and 108 Å, a calculated phonon was imaginary, at 1.3i meV. At 14, 41 and 108 Å, a calculated phonon was imaginary, at 1.0i meV. For the linear response, the crystal was first relaxed again in PBEsol, where its volume is 3.9% smaller.", "The remaining notes are on the crystal's structure and ground state.", "Learned potentials relaxed some other structures of this formula and put them higher, and DFT didn't calculate them, so one may still be lower."]}, "run_times": {"this_property": ["PBEsol single point, 2 runs (5 atoms): 3 s (75 k-points) and 8 s (864 k-points) on 4 vCPUs (AMD EPYC).", "PBEsol relaxation (5 atoms, 288 k-points, 5 steps): 9 s on 4 vCPUs (AMD EPYC).", "PBEsol+SOC DFPT electron–phonon coupling with its ground state, Boltzmann resistivity and Eliashberg equations, stopped early after an imaginary phonon, 3 runs (5 atoms): from 22 min (128 k-points, 16-point q-mesh) to 30 min (432 k-points, 16-point q-mesh) on 60 vCPUs (Intel Xeon), summing to 78 min.", "Together these used 78 vCPU-hours."]}}